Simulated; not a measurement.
{"formula": "HgZnSe2", "space_group": "Pna2_1", "property": "point defect", "of": {"defect": "interstitial H"}, "method": {"name": "HSE06 supercell at one k-point, with the atoms held where r²SCAN+rVV10 left them after a search in PBEsol, and corrected for its size", "program": "VASP 6.6.1, with our DFT code for the band gap and the permittivities, and pydefect 0.10.1 for the correction", "known_error": "Hydrogen's levels were 0.09 eV from measured ones on average in eight semiconductors."}, "notes": ["Charges from +1 to −1 were calculated, in a supercell of 48 atoms whose images lie 9.9 Å apart. There, at one mean-value k-point, away from Γ, VASP relaxed twelve defect structures with PBEsol, and then, with r²SCAN+rVV10, the best at each charge that the defect held. A relaxation stops, often at its first step in the second functional, once it is predicted to gain under 4 meV more in the first or 8 meV in the second, and that gain is counted. One that runs out of steps may have up to 50 meV left. The size correction (after Kumagai and Oba) uses a static permittivity of 13.9 to 15.2 by axis.", "Only its likeliest places were calculated, so a lower one may have been missed. Only the nearest neighbours are listed, so longer bonds may be left out.", "A shallow level's depth isn't the hybrid's own, since the model takes its mass and permittivity from the study in r²SCAN.", "The remaining notes are on the crystal's structure and ground state.", "Without spin–orbit coupling, a narrow gap in r²SCAN+rVV10 of a compound of Sb, Te, Hg or Tl can be too wide as well as too narrow."], "caution": "Some of these results are doubtful; see the notes after them.", "structure": {"cell": {"a": 7.162, "b": 8.323, "c": 6.83}, "sites": [["Hg", "4a", 0.0875, 0.1241, 0], ["Zn", "4a", 0.0788, 0.6255, 0.0027], ["Se", "4a", 0.0678, 0.6113, 0.6452], ["Se", "4a", 0.0963, 0.1387, 0.6113]], "relaxed_in": "r²SCAN+rVV10", "starting_structure": "a calculated one from the Alexandria database"}, "values": {"host_band_gap_eV": 1.07, "stable_charges": [1, 0], "transition_levels": [{"charges": "+1/0", "above_valence_band_eV": 1.07, "below_conduction_band_eV": 0.0, "kind": "shallow donor"}]}, "ground_state": {"method": "r²SCAN+rVV10", "program": "our DFT code", "energy_above_hull_meV_per_atom": 20, "magnetic_order": "none"}, "notes_on_the_results": {"notes": ["VASP then ran HSE06 on two of the defect's structures and on the perfect cell, with the atoms held. Those are the states that were stable in r²SCAN or might become so, and the hybrid hasn't tested any other charge. The valence-band top is the perfect cell's highest level, moved by r²SCAN's step from its k-point to the true top, and the gap of 1.1 eV is HSE06's by our DFT code. These values leave out spin–orbit coupling, which narrows the ground state's gap by 0.10 eV.", "As the Fermi level rises through the gap, the defect's charge goes from +1 to 0. (+1/0) is shallow: no deeper state of its electron was found, and a hydrogen-like model with a calculated band mass of 0.08 free-electron masses binds it by under 0.01 eV. No negative state was found to be stable in the gap.", "Counting from the valence-band top, the study from r²SCAN+rVV10's energies, in the same gap, has (+1/0) shallow, under 0.01 eV from the conduction-band bottom by a hydrogen-like model.", "At a charge of +1, it has 1 Se at 1.49 Å, and one Hg atom has moved 0.7 Å away from it.", "Another form of this crystal is 3 meV per atom lower, so this one may be unstable to a distortion that this supercell can't hold."]}, "run_times": {"this_property": ["Our DFT code, r²SCAN single point, 2 runs (16 atoms): 31 s (36 k-points) and 46 s (96 k-points) on 4 vCPUs (AMD EPYC).", "Our DFT code, r²SCAN single point with band energies (16 atoms, 72 k-points, bands at 93 k-points): 37 s on 16 vCPUs (AMD EPYC).", "Our DFT code, r²SCAN single point with band energies, 2 runs (16 atoms, bands at 4 k-points): 30 s (54 k-points) and 61 s (72 k-points) on 4 vCPUs (AMD EPYC).", "Our DFT code, HSE06 single point (16 atoms, 54 k-points): 2.6 min on 32 vCPUs (AMD EPYC).", "Our DFT code, r²SCAN DFPT Γ-point phonons, permittivity and Born charges with their ground state (16 atoms, 96 k-points, further k-points of its own for the field's response): 5.2 min on 16 vCPUs (AMD EPYC).", "pydefect, finite-size charge corrections, 15 runs: 2 to 3 s each on 4 vCPUs, summing to 33 s.", "Its runs, timed or not, include those on the perfect crystal, and the semilocal search for the defect's structures."]}}